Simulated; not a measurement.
{"formula": "MgTiCuIn", "space_group": "P4mm", "property": "electric field gradients and quadrupole couplings", "method": {"name": "r²SCAN", "program": "dft", "known_error": "In our tests on 74 crystals, none a known magnet or with a U, 83 quadrupole couplings lay typically 10% from the measured ones, but small ones can be far off, and in four salts with nearly degenerate d orbitals Fe's Mössbauer splittings were mostly 1.6 to 3 times too large."}, "notes": ["The gradients are for atoms at rest. Vzz is the tensor's principal value of largest size. A coupling is the size of eQVzz/h, for the isotope's tabulated quadrupole moment Q (Stone, IAEA, INDC(NDS)-0833, 2021).", "Spin–orbit coupling is left out, which can move the gradients at and beside In. In our tests it moved some heavy elements' by next to nothing, and Bi's in Bi₂Se₃ by over half.", "The gradients are those of the magnetic state, whose order, uneven filling of the orbitals or slight distortion can give a site a gradient or an asymmetry that the structure's symmetry forbids. Where it makes a site's atoms differ, the largest is given. An NQR line leaves out the hyperfine field of that order, which would split it.", "The remaining notes are on the crystal's structure and ground state.", "r²SCAN can give a metal moments that are too large, or that the real one lacks, and can choose the wrong order."], "caution": "Some of these results are doubtful; see the notes after them.", "structure": {"cell": {"a": 3.05, "c": 7.575}, "sites": [["Mg", "1a", 0, 0, 0], ["Ti", "1a", 0, 0, 0.4157], ["Cu", "1b", 0.5, 0.5, 0.2138], ["In", "1b", 0.5, 0.5, 0.6974]], "relaxed_in": "r²SCAN", "starting_structure": "a calculated one from the Alexandria database"}, "values": {"sites": {"Mg": {"Vzz_1e21_V_per_m2": 0.01}, "Ti": {"Vzz_1e21_V_per_m2": 1.71, "asymmetry": 0.0, "isotope": "49Ti", "quadrupole_coupling_size_MHz": 10.2, "highest_NQR_line_MHz": 2.19}, "Cu": {"Vzz_1e21_V_per_m2": 1.82, "asymmetry": 0.0, "Vzz_axis": "along c", "isotope": "63Cu", "quadrupole_coupling_size_MHz": 9.67, "highest_NQR_line_MHz": 4.83}, "In": {"Vzz_1e21_V_per_m2": -5.81, "asymmetry": 0.0, "isotope": "115In", "quadrupole_coupling_size_MHz": 109, "highest_NQR_line_MHz": 18.1}}}, "ground_state": {"method": "r²SCAN", "program": "dft", "energy_above_hull_meV_per_atom": 42, "magnetic_order": "ferromagnetic", "kind_of_order_is_decided_in_this_method": false}, "notes_on_the_results": {"notes": ["By Löwdin's projections, Cu's d orbitals hold 9.74 electrons, and dxy + dx²−y² − (dxz + dyz)/2 − dz² is −0.01, with z along the axis of Vzz. These counts move charge from anions to cations, so they compare only between sites with like neighbours, and to about 0.03 electron. A positive imbalance makes Vzz more positive, but uneven p orbitals, which aren't counted, often outweigh it.", "At Mg, Ti and In, a coarser mesh of k-points may change the gradient by up to a quarter, or by 0.04 × 10²¹ V/m² where it is small.", "At Mg the asymmetry comes out as 0.00, and 25Mg's coupling and highest NQR line as 0.036 and 0.011 MHz. Only Vzz is given as a value, and it shows only that the gradient is near zero, since in a metal so small a one may be mostly the k-mesh's noise.", "The remaining notes are on the crystal's structure and ground state.", "The magnetic order is undecided, since the lowest states are too close to rank with confidence."]}, "run_times": {"this_property": ["r²SCAN single point with electric field gradients, 2 runs (4 atoms, spin-polarised): 78 s (5,488 k-points) and 1.8 min (14,580 k-points) on 16 vCPUs (AMD EPYC).", "r²SCAN single point (4 atoms, 3,072 k-points, spin-polarised): 2.1 min on 4 vCPUs (AMD EPYC).", "Together these used 59 vCPU-minutes."]}}